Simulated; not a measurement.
{"formula": "V4FeRh", "space_group": "P4/mmm", "property": "electric field gradients and quadrupole couplings", "method": {"name": "r²SCAN", "program": "dft", "known_error": "In our tests on 74 crystals, none a known magnet or with a U, 83 quadrupole couplings lay typically 10% from the measured ones, but small ones can be far off, and in four salts with nearly degenerate d orbitals Fe's Mössbauer splittings were mostly 1.6 to 3 times too large."}, "notes": ["The gradients are for atoms at rest. Vzz is the tensor's principal value of largest size. A coupling is the size of eQVzz/h, for the isotope's tabulated quadrupole moment Q (Stone, IAEA, INDC(NDS)-0833, 2021). A site's number counts its element's sites in the structure's order.", "The gradients are those of the magnetic state, whose order, uneven filling of the orbitals or slight distortion can give a site a gradient or an asymmetry that the structure's symmetry forbids. Where it makes a site's atoms differ, the largest is given. An NQR line leaves out the hyperfine field of that order, which would split it.", "The remaining notes are on the crystal's structure and ground state.", "r²SCAN puts the magnetic metals Cr, Fe and Co too low in energy beside many of their compounds, so one that has been made can seem unstable, most of all where that element is among its competing phases.", "r²SCAN can give a metal moments that are too large, or that the real one lacks, and can choose the wrong order."], "caution": "Some of these results are doubtful; see the notes after them.", "structure": {"cell": {"a": 2.97, "c": 8.973}, "sites": [["V", "2g", 0, 0, 0.3257], ["V", "2h", 0.5, 0.5, 0.1614], ["Fe", "1a", 0, 0, 0], ["Rh", "1d", 0.5, 0.5, 0.5]], "relaxed_in": "r²SCAN", "starting_structure": "a calculated one from the Alexandria database"}, "values": {"sites": {"V1": {"Vzz_1e21_V_per_m2": 0.72, "asymmetry": 0.0, "Vzz_axis": "along c", "isotope": "51V", "quadrupole_coupling_size_MHz": 0.911, "highest_NQR_line_MHz": 0.195}, "V2": {"Vzz_1e21_V_per_m2": 2.29, "asymmetry": 0.0, "Vzz_axis": "along c", "isotope": "51V", "quadrupole_coupling_size_MHz": 2.87, "highest_NQR_line_MHz": 0.616}, "Fe": {"Vzz_1e21_V_per_m2": -2.87, "asymmetry": 0.0}, "Rh": {"Vzz_1e21_V_per_m2": -7.01, "asymmetry": 0.0}}}, "ground_state": {"method": "r²SCAN", "program": "dft", "energy_above_hull_meV_per_atom": 71, "magnetic_order": "ferrimagnetic"}, "notes_on_the_results": {"notes": ["By Löwdin's projections, V1's d orbitals hold 3.93 electrons, and dxy + dx²−y² − (dxz + dyz)/2 − dz² is +0.03, with z along the axis of Vzz; V2's d orbitals hold 3.98 electrons, and dxy + dx²−y² − (dxz + dyz)/2 − dz² is +0.01, with z along the axis of Vzz. These counts move charge from anions to cations, so they compare only between sites with like neighbours, and to about 0.03 electron. A positive imbalance makes Vzz more positive, but uneven p orbitals, which aren't counted, often outweigh it.", "At Fe and Rh, a coarser mesh of k-points may change the gradient by up to a quarter, or by 0.04 × 10²¹ V/m² where it is small."]}, "run_times": {"this_property": ["r²SCAN single point with electric field gradients, 2 runs (6 atoms, spin-polarised): 34 s (2,250 k-points) and 62 s (4,800 k-points) on 16 vCPUs (AMD EPYC).", "r²SCAN single point (6 atoms, 1,152 k-points, spin-polarised): 79 s on 4 vCPUs (AMD EPYC).", "Together these used 31 vCPU-minutes."]}}